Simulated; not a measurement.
{"formula": "C15H10ClNO4S", "space_group": "P-1", "property": "electric field gradients and quadrupole couplings", "method": {"name": "r²SCAN+rVV10", "program": "dft", "known_error": "In our tests on 74 crystals, 83 quadrupole couplings of various elements lay typically 10% from the measured ones, and within 25% four times in five, though small ones can be far off."}, "notes": ["The gradients are for atoms at rest. Vzz is the tensor's principal value of largest size. A coupling is the size of eQVzz/h, for the isotope's tabulated quadrupole moment Q (Stone, IAEA, INDC(NDS)-0833, 2021). A site's number counts its element's sites in the structure's order.", "Our tests had no ²H, and no ¹⁴N in a molecule. Where water or a CH₃, NH₃ or NH₄ group turns, a measured coupling is an average, and can be far smaller."], "caution": "The crystal's structure or ground state is in some doubt; see the notes after the results.", "structure": {"cell": {"a": 4.588, "b": 11.802, "c": 12.535, "alpha": 79.53, "beta": 87.26, "gamma": 89.32}, "sites": [["C", "2i", -0.0294, 0.1831, 0.3586], ["C", "2i", 0.1115, 0.0891, 0.3156], ["C", "2i", 0.1131, 0.5915, 0.2852], ["C", "2i", 0.0927, 0.0783, 0.2063], ["C", "2i", 0.2333, 0.7451, 0.698], ["C", "2i", 0.1773, 0.6341, 0.1758], ["C", "2i", 0.2248, 0.9881, 0.1649], ["C", "2i", 0.2713, 0.0058, 0.3829], ["C", "2i", 0.2571, 0.497, 0.3407], ["C", "2i", 0.3613, 0.6516, 0.6511], ["C", "2i", 0.4618, 0.5158, 0.8254], ["C", "2i", 0.3838, 0.907, 0.2334], ["C", "2i", 0.4076, 0.9163, 0.342], ["C", "2i", 0.3943, 0.5808, 0.1215], ["C", "2i", 0.5316, 0.5585, 0.7157], ["H", "2i", 0.0837, 0.7398, 0.5243], ["H", "2i", 0.0628, 0.7087, 0.1343], ["H", "2i", 0.2141, 0.4676, 0.4269], ["H", "2i", 0.2862, 0.5539, 0.8678], ["H", "2i", 0.2074, 0.982, 0.0803], ["H", "2i", 0.2824, 0.0123, 0.4675], ["H", "2i", 0.5099, 0.7442, 0.8312], ["H", "2i", 0.4682, 0.1471, 0.6046], ["H", "2i", 0.5099, 0.1634, 0.798], ["H", "2i", 0.544, 0.3836, 0.9622], ["O", "2i", 0.0511, 0.1977, 0.4553], ["O", "2i", 0.2097, 0.8451, 0.9678], ["O", "2i", 0.1589, 0.2797, 0.0893], ["O", "2i", 0.323, 0.6478, 0.5536], ["N", "2i", 0.311, 0.7664, 0.7997], ["S", "2i", -0.0648, 0.1922, 0.1186], ["Cl", "2i", 0.1499, 0.339, 0.6459]], "relaxed_in": "r²SCAN+rVV10", "starting_structure": "a measured one from the Crystallography Open Database"}, "values": {"sites": {"C1": {"Vzz_1e21_V_per_m2": -2.96, "asymmetry": 0.45}, "C2": {"Vzz_1e21_V_per_m2": 2.05, "asymmetry": 0.42}, "C3": {"Vzz_1e21_V_per_m2": -3.54, "asymmetry": 0.65}, "C4": {"Vzz_1e21_V_per_m2": -2.01, "asymmetry": 0.18}, "C5": {"Vzz_1e21_V_per_m2": 2.37, "asymmetry": 0.32}, "C6": {"Vzz_1e21_V_per_m2": 3.07, "asymmetry": 0.22}, "C7": {"Vzz_1e21_V_per_m2": 3.18, "asymmetry": 0.28}, "C8": {"Vzz_1e21_V_per_m2": 3.14, "asymmetry": 0.21}, "C9": {"Vzz_1e21_V_per_m2": 2.97, "asymmetry": 0.23}, "C10": {"Vzz_1e21_V_per_m2": 3.98, "asymmetry": 0.32}, "C11": {"Vzz_1e21_V_per_m2": 3.03, "asymmetry": 0.16}, "C12": {"Vzz_1e21_V_per_m2": 3.41, "asymmetry": 0.05}, "C13": {"Vzz_1e21_V_per_m2": 3.42, "asymmetry": 0.01}, "C14": {"Vzz_1e21_V_per_m2": 3.04, "asymmetry": 0.04}, "C15": {"Vzz_1e21_V_per_m2": 2.15, "asymmetry": 0.53}, "H1": {"Vzz_1e21_V_per_m2": 2.19, "asymmetry": 0.19, "isotope": "2H", "quadrupole_coupling_size_MHz": 0.151, "highest_NQR_line_MHz": 0.121}, "H2": {"Vzz_1e21_V_per_m2": 2.85, "asymmetry": 0.05, "isotope": "2H", "quadrupole_coupling_size_MHz": 0.197, "highest_NQR_line_MHz": 0.151}, "H3": {"Vzz_1e21_V_per_m2": 2.82, "asymmetry": 0.07, "isotope": "2H", "quadrupole_coupling_size_MHz": 0.195, "highest_NQR_line_MHz": 0.149}, "H4": {"Vzz_1e21_V_per_m2": 2.86, "asymmetry": 0.06, "isotope": "2H", "quadrupole_coupling_size_MHz": 0.198, "highest_NQR_line_MHz": 0.151}, "H5": {"Vzz_1e21_V_per_m2": 2.8, "asymmetry": 0.06, "isotope": "2H", "quadrupole_coupling_size_MHz": 0.194, "highest_NQR_line_MHz": 0.148}, "H6": {"Vzz_1e21_V_per_m2": 2.88, "asymmetry": 0.05, "isotope": "2H", "quadrupole_coupling_size_MHz": 0.199, "highest_NQR_line_MHz": 0.152}, "H7": {"Vzz_1e21_V_per_m2": 3.02, "asymmetry": 0.21, "isotope": "2H", "quadrupole_coupling_size_MHz": 0.209, "highest_NQR_line_MHz": 0.168}, "H8": {"Vzz_1e21_V_per_m2": 2.82, "asymmetry": 0.06, "isotope": "2H", "quadrupole_coupling_size_MHz": 0.195, "highest_NQR_line_MHz": 0.149}, "H9": {"Vzz_1e21_V_per_m2": 2.85, "asymmetry": 0.05, "isotope": "2H", "quadrupole_coupling_size_MHz": 0.197, "highest_NQR_line_MHz": 0.15}, "H10": {"Vzz_1e21_V_per_m2": 2.88, "asymmetry": 0.06, "isotope": "2H", "quadrupole_coupling_size_MHz": 0.199, "highest_NQR_line_MHz": 0.152}, "O1": {"Vzz_1e21_V_per_m2": 13.2, "asymmetry": 0.33, "isotope": "17O", "quadrupole_coupling_size_MHz": 8.14, "highest_NQR_line_MHz": 2.39}, "O2": {"Vzz_1e21_V_per_m2": 12.4, "asymmetry": 0.16, "isotope": "17O", "quadrupole_coupling_size_MHz": 7.66, "highest_NQR_line_MHz": 2.29}, "O3": {"Vzz_1e21_V_per_m2": 11.1, "asymmetry": 0.09, "isotope": "17O", "quadrupole_coupling_size_MHz": 6.85, "highest_NQR_line_MHz": 2.05}, "O4": {"Vzz_1e21_V_per_m2": -14.9, "asymmetry": 0.19, "isotope": "17O", "quadrupole_coupling_size_MHz": 9.21, "highest_NQR_line_MHz": 2.75}, "N": {"Vzz_1e21_V_per_m2": -10.8, "asymmetry": 0.29, "isotope": "14N", "quadrupole_coupling_size_MHz": 5.31, "highest_NQR_line_MHz": 4.37}, "S": {"Vzz_1e21_V_per_m2": 4.37, "asymmetry": 0.26, "isotope": "33S", "quadrupole_coupling_size_MHz": 7.33, "highest_NQR_line_MHz": 3.71}, "Cl": {"Vzz_1e21_V_per_m2": 35.0, "asymmetry": 0.1, "Vzz_axis": "towards a neighbouring C", "isotope": "35Cl", "quadrupole_coupling_size_MHz": 69.1, "highest_NQR_line_MHz": 34.6}}}, "ground_state": {"method": "r²SCAN+rVV10", "program": "dft", "energy_above_hull_meV_per_atom": 291, "magnetic_order": "none"}, "notes_on_the_results": {"notes": ["By Löwdin's projections, Cl's p orbital along the axis of Vzz holds 1.27 electrons, and the two across it 1.93 each on average. These counts move charge from anions to cations, so they compare only between sites with like neighbours, and to about 0.03 electron. In our tests such counts followed large changes of a gradient, but not always those of about 10%.", "The remaining notes are on the crystal's structure and ground state.", "The crystal's relaxation moved far from the starting structure.", "Its volume ends 7% smaller than in the measured structure from which it began. The calculation leaves out thermal and zero-point expansion.", "In our tests on crystals of molecules, so narrow a gap in r²SCAN+rVV10 was typically 25 to 40% narrower than HSE06's, which may itself be too narrow."]}, "run_times": {"this_property": ["r²SCAN+rVV10 single point with electric field gradients (64 atoms, 72 k-points): 31 s on 16 vCPUs (AMD EPYC).", "r²SCAN+rVV10 single point (64 atoms, 72 k-points): 34 s on 16 vCPUs (AMD EPYC).", "Together these used 17 vCPU-minutes."]}}